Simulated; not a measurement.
{"formula": "La2RhPtZn4", "space_group": "Amm2", "property": "Bader charges", "method": {"name": "r²SCAN, with Bader's analysis of the density", "program": "our DFT code", "known_error": "In our tests on over 100 crystals, our DFT code's and VASP's mean charges of an element differed by 0.01 e in the median, and by about 0.3 e at most, in perchlorates, where our DFT code's match a calculation with all the electrons."}, "notes": ["Sites are numbered by element in the order of the structure's list, and are given only where an element's atoms differ by 0.05 e or more.", "A Bader charge is not an oxidation state: in a salt it's usually smaller, and in an alloy it also counts how the atoms share the space.", "Our own script averages the atoms' charges, and gives any maximum of the density on a bond between two like atoms of a non-metal or metalloid to those atoms.", "Electrons between the atoms, as in an electride, count as an atom's unless the density has a maximum there.", "The values leave out spin–orbit coupling."], "values": {"mean_charges_e": {"La": 1.44, "Rh": -1.12, "Pt": -1.39, "Zn": -0.09}, "charges_of_unlike_sites_e": {"La1": 1.41, "La2": 1.48}, "mean_basin_volumes_Å3": {"La": 22.1, "Rh": 21.4, "Pt": 24.0, "Zn": 17.5}}, "structure": {"cell": {"a": 7.704, "b": 4.136, "c": 10.007}, "sites": [["La", "2a", 0, 0, 0], ["La", "2b", 0.5, 0, 0.1268], ["Rh", "2a", 0, 0, 0.2677], ["Pt", "2b", 0.5, 0, 0.8456], ["Zn", "4c", 0.1962, 0, 0.7156], ["Zn", "4c", 0.2958, 0, 0.4042]], "relaxed_in": "r²SCAN", "starting_structure": "a calculated one from the Open Quantum Materials Database"}, "ground_state": {"method": "r²SCAN", "program": "our DFT code", "energy_above_hull_meV_per_atom": 27, "magnetic_order": "none"}, "run_times": {"this_property": ["Our DFT code, r²SCAN single point with Bader charges (8 atoms, 600 k-points): 67 s on 4 vCPUs (AMD EPYC)."]}}